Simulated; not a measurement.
{"formula": "AuSc3N2", "space_group": "P6_3/mmc", "property": "relaxed structure and formation energy", "method": {"name": "r²SCAN", "program": "dft", "known_error": "On compounds other than oxides and halides in our tests, it missed measured formation enthalpies by 0.06 eV per atom and volumes by 1.6% on average. Its competing phases and elements may have used any of our builds. Put on one zero, their energies agreed within 0.13 meV per atom in nine of ten, but about one magnetic run in fifty ended in another state."}, "notes": ["A learned potential took the relaxation's first steps, and DFT finished it. No distortion of lower symmetry was looked for, except any that an order of spins or orbitals brings, so the crystal may be unstable against one.", "The values with spin–orbit coupling rest on a further run, with no atom moved and the spins started along c. All the others leave it out.", "The hull is built from a list of measured and predicted phases of these elements, in the same method. Most of those were relaxed by a learned potential and then loosely by DFT, which in a few left the potential's cell as it was.", "In our tests the cohesive energies of 22 transition metals missed by 0.4 eV per atom on average, and a compound carries its elements' errors in proportion.", "The states at the Fermi level are averaged over about 0.1 eV.", "A label such as Sc1 counts that element's sites, in the structure's order.", "The formation energy is relative to fcc Au, hcp Sc (ferromagnetic in r²SCAN, unlike the real metal; the moments lower that metal by about 40 meV per Sc atom) and N₂ molecules.", "Our list of phases has no other structure of this formula, so none was compared."], "caution": "Some of these results are doubtful; see the notes after them.", "structure": {"cell": {"a": 3.212, "c": 19.154}, "sites": [["Au", "2b", 0, 0, 0.25], ["Sc", "2a", 0, 0, 0], ["Sc", "4f", "1/3", "2/3", 0.1316], ["N", "4f", "1/3", "2/3", 0.5694]], "relaxed_in": "r²SCAN", "before_relaxation": {"source": "a calculated one from the Open Quantum Materials Database", "space_group": "P6_3/mmc", "cell": {"a": 3.208, "c": 19.262}, "sites": [["Au", "2b", 0, 0, 0.25], ["Sc", "2a", 0, 0, 0], ["Sc", "4f", "1/3", "2/3", 0.1312], ["N", "4f", "1/3", "2/3", 0.5693]]}}, "values": {"formation_energy_eV_per_atom": -1.624, "energy_above_hull_meV_per_atom": 116, "cohesive_energy_eV_per_atom": 5.8, "band_gap_eV": 0.0, "states_at_fermi_level_per_eV_per_atom": 0.42, "unenhanced_sommerfeld_coefficient_mJ_per_K2_per_mol_of_atoms": 0.98, "density_g_per_cm3": 6.98, "volume_Å3_per_atom": 14.26, "magnetic_order": "ferromagnetic", "kind_of_order_is_decided_in_this_method": false, "net_moment_μB_per_formula_unit": 0.57, "formation_energy_with_spin_orbit_eV_per_atom": -1.629, "band_gap_with_spin_orbit_eV": 0.0, "states_at_fermi_level_with_spin_orbit_per_eV_per_atom": 0.43, "dimensions_of_bonding": 3, "is_polar": false, "nearest_neighbours_Å": {"Sc–N": 2.2, "Au–Sc": 2.93}, "neighbours": {"Au": "6 Sc at 2.93 Å and 6 Au at 3.21 Å [anticuboctahedron]", "Sc1": "6 N at 2.28 Å and 12 Sc (6 at 3.13 and 6 at 3.21 Å) [ScN₆ octahedron]", "Sc2": "3 N at 2.20 Å, 3 Au at 2.93 Å and 9 Sc (3 at 3.13 and 6 at 3.21 Å)", "N": "6 Sc (3 at 2.20 and 3 at 2.28 Å) [NSc₆ octahedron]"}, "lowest_mixture_of_other_formulas": [{"formula": "ScN", "space_group": "Fm-3m", "share_of_atoms": 0.667, "formation_energy_eV_per_atom": -2.18, "structure_is_from": "the Materials Project"}, {"formula": "ScAu", "space_group": "Cmcm", "share_of_atoms": 0.333, "formation_energy_eV_per_atom": -0.86, "structure_is_by_analogy": true}], "energy_above_that_mixture_meV_per_atom": 116}, "notes_on_the_results": {"notes": ["Through its 6 N, Sc1 shares edges with 12 Sc, and corners with 6 Sc (Sc–N–Sc 177°). Through its 3 N, Sc2 shares edges with 3 Sc, and corners with 9 Sc (Sc–N–Sc 94 to 177°). That count leaves out Au.", "The ScAu in the mixture lies 5 meV per atom below a measured form, which is in space group Pm-3m (COD 1510291).", "The magnetic order is undecided, since a rougher run with opposed spins, which are slight within the atomic spheres, ended near or below parallel spins and wasn't followed up. DFT often gives a metal weak moments that the real one lacks, so this one's may not be real."]}, "run_times": {"relaxation_and_ground_state": ["The learned potential PET-MAD, first guess at the structure, which DFT may not use (12 atoms): 15 s on 4 vCPUs (Intel Xeon).", "r²SCAN single point, 9 runs (12 atoms): from 8 s (242 k-points, light settings) to 67 s (242 k-points, spin-polarised, light settings) on 4 vCPUs (Intel Xeon), summing to 4.8 min.", "r²SCAN single point, 3 runs (spin-polarised): from 11 s (12 atoms, 675 k-points) to 46 s (24 atoms, 144 k-points, light settings) on 16 vCPUs, summing to 81 s.", "r²SCAN relaxation, 3 runs (12 atoms): from 6 s (288 k-points, 4 steps) to 25 s (675 k-points, spin-polarised, 4 steps) on 16 vCPUs (Intel Xeon), summing to 49 s.", "r²SCAN single point with band energies (12 atoms, 675 k-points, bands at 138 k-points, spin-polarised): 30 s on 16 vCPUs (Intel Xeon).", "r²SCAN single point with density of states (12 atoms, 162 k-points, 1,296-point k-mesh for the density of states, spin-polarised): 14 s on 16 vCPUs (Intel Xeon).", "r²SCAN+SOC single point with density of states (12 atoms, 162 k-points, 1,296-point k-mesh for the density of states): 29 s on 16 vCPUs (AMD EPYC).", "Together these used 74 vCPU-minutes."]}}